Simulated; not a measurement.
{"subject": "A step of wet etching: the Sn–O bond of Sn(OH)₃–OZn(OH)(H₂O)₂, attacked in water by H₃O⁺ (hydrolysis), with 3 further water molecules", "context": "The cluster is a free molecule that stands for one site of an oxide of In, Ga, Zn or Sn, such as IGZO or ITO, with no lattice to hold it. A metal starts with at most four neighbours here, fewer than it has in many solids, and so may react far more easily than its film. Its levels include its uptake of water, which is taken to be fast, so they aren't like for like with a nonmetal's. It can take up only the case's own few waters, which it shares with any second metal, so it may still have too few. The etchant is met in acid baths. Clusters and etchants are crossed systematically, so this needn't be a workable etch, and one step's rate isn't a film's etch rate.", "cluster_smiles": "[OH][Zn](<-[OH2])(<-[OH2])[O:2][Sn:1]([OH])([OH])[OH]", "etchant_smiles": "[OH3+:3]", "numbered_atoms": "1 is the centre, 2 leaves it, and 3 or an atom like it attacks. Protons on N, O, S and halogens are free to move, so the names are of the starting forms.", "total_charge": 1, "method": {"search": "A learned potential (OrbMol-v2), with a correction for the solvent that we fitted to DFT, searched at random for the complexes, intermediates and saddles, with protons passing directly or by way of the other molecules. It kept only paths on which the named etchant breaks the named bond, though a water may bind the centre too, and which leave the cluster's other bonds whole. So an attack by another of the molecules, on another bond or on a capping group may be faster. It also left out structures with a further bridge to a metal, which can be much lower. Most of that search ran on a quicker network that we taught to copy the potential, which then refined the lowest. A second search tried more of the waters on each metal, and other ways of sharing them and their protons, at the minima and saddles of the likelier paths, and a third did so again at those that then seemed to decide the barrier. DFT converged those that seemed clearly lower, and ωB97M-V chose among them. B3LYP-D4 binds each of a metal's ligands about 10 kJ/mol more weakly than ωB97M-V. That, and its liking for H₃O⁺, were then allowed for in choosing those forms, the paths and the side wells. All structures are closed shells, so no path by way of radicals, or of the solid's own electrons and holes, was searched.", "structures_and_vibrations": "B3LYP-D4 in PySCF, in a C-PCM continuum of water with SMD's radii (but at least 2 Å for metals), then converged the lowest candidates, followed each saddle downhill to both its ends by relaxations in short steps, and gave the vibrations, by differences of its forces. Its basis is def2-SVP on H to F, and def2-TZVP on heavier atoms without the main groups' f functions, with diffuse functions on N, chalcogens and halogens. Every structure, vibration and energy here is from DFT or beyond. ", "energies": "Final energies are single points by PySCF, in the def2-TZVPD basis with density fitting, in SMD's continuum of water at 25 °C, with SMD18's radii for Br and I and at least 2 Å for each metal. Elements past Kr have def2's scalar-relativistic core potentials, and there is no other relativity, no spin–orbit coupling and no counterpoise correction. The second continuum is C-PCM, with 1.2 times the van der Waals radii (1.32 Å for H, and at least 2.4 Å for metals) and no surface tensions. The values in a vacuum are on the same structures. There most ions with two or more negative charges don't bind their last electrons, which only the basis holds in. CCSD(T) is a composite estimate of its basis limit in a vacuum, with ωB97M-V's solvation energy added: Hartree–Fock in quadruple zeta, MP2's correlation extrapolated from triple and quadruple zeta (both by PySCF), and Psi4's DLPNO-CCSD(T) less its local MP2 in triple zeta, with its normal cut-offs, but for a tight one on pairs and looser ones on triples. The bases are jun-cc-pV(n+d)Z for H, B to F and Al to Cl, cc-pwCVnZ for the d block, and aug-cc-pwCVnZ less its highest diffuse shell for the heavier p block, with core potentials from Cu on. The d block's outer cores and the heavier p block's d shells are correlated, and other cores are frozen. On 14 small reactions of ours, the local approximation was 0.014 eV (0.6% of their mean size) from canonical CCSD(T) on average, and at most 0.04 eV (3%), and bound every complex a little too weakly.", "charges_and_bond_orders": "Charges, Wiberg's bond orders (both in intrinsic atomic orbitals) and frontier levels are ωB97M-V's in SMD. Atoms are numbered by their lines in that point's own structure, and angles are in degrees.", "free_energies": "A free energy adds to each method's energy the zero-point and thermal terms of a rigid rotor and harmonic oscillator, with Grimme's free-rotor entropy for soft modes, at 1 mol/L. Each state is the lowest arrangement that was found for it, with no symmetry number or entropy of conformers, so values are for one bond. Changes of conformer and of hydrogen bonds, the moves of protons away from an intermediate's centre or within the reactants' and products' complexes, and a metal's uptake of water are all taken to be fast.", "barriers_and_rates": "The barrier is the largest rise in free energy along the path, from the separate reactants, their complex, or any intermediate that is reached before that rise's top. B3LYP-D4, with estimated thermal terms, judges which minima off the path are so reached. But where such a minimum seemed deep enough to raise the barrier, and its way in lay within about 30 kJ/mol of that top, ωB97M-V at 25 °C settles it for all methods. Every method's barrier is along the path that is lowest by ωB97M-V, which needn't be its own lowest. Rates are Eyring's, with no tunnelling or recrossing. The continuum is that of pure water at 25 °C at every temperature, which is a rough stand-in for a hot or concentrated bath, and its own entropy is counted in the energy. Bringing molecules together costs a gas's entropy here, so a barrier from the separate reactants probably grows too fast with temperature, by roughly 15 kJ/mol in 100 K, and these rates give no reliable activation energy."}, "known_errors": "These calculations missed their check against measurements, in every method. On 31 measured rates of molecules in water, ωB97M-V's barriers are 13 kJ/mol (17%) off on average, which is over a hundredfold in rate. It orders 49 of 53 clearly different pairs of molecules' rates rightly, but its differences are about as far off as the measured ones are large. Against 19 etch rates of Si, Ge and their compounds, each taken as one site's barrier, it's 27 kJ/mol (30%) off, and orders only 16 of 21 clear pairs rightly, so it doesn't predict selectivities. Its 22 activation energies are 30 kJ/mol (51%) too low on average. No molecule tested an oxidation, fluoride's attack on Si, or any bond of Si or Ge but Si–O, and nothing tested HfO₂, ZrO₂, a low-k film or any III–V compound but AlN. For metals, ωB97M-V's barriers are 15 kJ/mol (29%) too low on average for eight exchanges on dissolved Al and Ga. Against nine etch rates of metals' oxides they are 44 (54%) too low, and order only 8 of 14 clear pairs rightly. Water's own path also runs in such a bath, so a barrier above water's doesn't mean that this etchant slows the step. In our own tests, three new searches in place of the one, with an earlier and less thorough way of following them up, moved 102 barriers by 4 kJ/mol (6%) on average, 13 of them by over 10, and by at most 26. Converging and vibrating the structures again in a triple-zeta basis on every atom moved 21 smaller cases' barriers by 1.2 kJ/mol (1.4%) on average, and by at most 4. The forces leave out the grid's response. Adding it, on a finer grid, moved 34 structures' free energies by 0.3 kJ/mol on average (0.4% of a typical barrier), and by at most 3.", "separate_reactants": {"about": "The zero of every level is the cluster alone at 1 mol/L, and the etchant together with its waters at 1 mol/L, each in the continuum. Its metal has taken up no more water there, so the other levels include any that it then binds.", "cluster": {"centre": "Sn6", "centre's_charge": 1.97, "centre's_neighbours": [{"atoms": "Sn6–O5", "group": "O(Zn), which leaves", "length_ang": 1.933, "bond_order": 0.9, "charge": -1.22, "hydrogen_bonds_accepted": 0}, {"atoms": "Sn6–O7", "group": "OH", "length_ang": 1.982, "bond_order": 0.71, "charge": -0.91, "hydrogen_bonds_accepted": 0, "angle_from_the_leaving_atom": 121}, {"atoms": "Sn6–O8", "group": "OH", "length_ang": 2.014, "bond_order": 0.61, "charge": -0.91, "hydrogen_bonds_accepted": 1, "angle_from_the_leaving_atom": 104}, {"atoms": "Sn6–O9", "group": "OH", "length_ang": 2.008, "bond_order": 0.62, "charge": -0.9, "hydrogen_bonds_accepted": 1, "angle_from_the_leaving_atom": 104}], "highest_filled_eV": -10.259, "lowest_empty_eV": -0.176}, "etchant_with_its_waters": {"molecules": "H₃O⁺ + 3 H₂O", "highest_filled_eV": -12.24, "imaginary_modes_counted_as_real_per_cm": ["30i"]}}, "mechanism": "hydrolysis, in which the metal's uptake of water isn't counted as a step of its own", "lowest_path_found": [{"point": "the reactants' complex", "molecules": "SnZnH₁₇O₁₁⁺", "free_energy_at_25_C_kJ_per_mol": {"ωB97M-V": -141.0, "PBE0-D3(BJ)": -116.6, "r²SCAN-D4": -138.1, "LC-ωPBE-D3(BJ)": -128.6, "ωB97M-V in C-PCM": -161.1}, "energy_without_thermal_terms_by_ωB97M-V_kJ_per_mol": -202.4, "centre": "Sn6", "centre's_charge": 1.94, "centre's_neighbours": [{"atoms": "Sn6–O5", "group": "OH(Zn), which leaves", "length_ang": 2.093, "bond_order": 0.47, "charge": -0.98, "hydrogen_bonds_accepted": 0}, {"atoms": "Sn6–O7", "group": "OH", "length_ang": 2.057, "bond_order": 0.53, "charge": -0.91, "hydrogen_bonds_accepted": 1, "angle_from_the_leaving_atom": 83}, {"atoms": "Sn6–O8", "group": "OH", "length_ang": 2.041, "bond_order": 0.58, "charge": -0.97, "hydrogen_bonds_accepted": 0, "angle_from_the_leaving_atom": 86}, {"atoms": "Sn6–O9", "group": "OH", "length_ang": 2.045, "bond_order": 0.58, "charge": -0.97, "hydrogen_bonds_accepted": 0, "angle_from_the_leaving_atom": 172}, {"atoms": "Sn6–O11", "group": "OH₂", "length_ang": 2.335, "bond_order": 0.24, "charge": -0.71, "hydrogen_bonds_accepted": 0, "angle_from_the_leaving_atom": 86}, {"atoms": "Sn6–O12", "group": "OH", "length_ang": 2.059, "bond_order": 0.53, "charge": -0.91, "hydrogen_bonds_accepted": 1, "angle_from_the_leaving_atom": 94}], "imaginary_modes_counted_as_real_per_cm": ["59i", "19i"]}, {"point": "saddle 1", "what": "Between the two ends of its descents, Sn6–O5 breaks and H16 moves from O11 to O5.", "unstable_mode_per_cm": "1082i", "that_mode_mostly_changes": ["O11–H16", "O5–H16"], "free_energy_at_25_C_kJ_per_mol": {"ωB97M-V": -87.7, "PBE0-D3(BJ)": -72.6, "r²SCAN-D4": -95.6, "LC-ωPBE-D3(BJ)": -79.2, "ωB97M-V in C-PCM": -109.3}, "energy_without_thermal_terms_by_ωB97M-V_kJ_per_mol": -146.3, "centre": "Sn6", "centre's_charge": 1.96, "centre's_neighbours": [{"atoms": "Sn6–O5", "group": "OH₂(Zn), which leaves", "length_ang": 2.457, "bond_order": 0.19, "charge": -0.88, "hydrogen_bonds_accepted": 0}, {"atoms": "Sn6–O7", "group": "OH", "length_ang": 2.044, "bond_order": 0.55, "charge": -0.9, "hydrogen_bonds_accepted": 1, "angle_from_the_leaving_atom": 89}, {"atoms": "Sn6–O8", "group": "OH", "length_ang": 2.056, "bond_order": 0.54, "charge": -0.89, "hydrogen_bonds_accepted": 1, "angle_from_the_leaving_atom": 85}, {"atoms": "Sn6–O9", "group": "OH", "length_ang": 2.022, "bond_order": 0.62, "charge": -0.96, "hydrogen_bonds_accepted": 0, "angle_from_the_leaving_atom": 164}, {"atoms": "Sn6–O11", "group": "OH", "length_ang": 2.168, "bond_order": 0.38, "charge": -0.83, "hydrogen_bonds_accepted": 1, "angle_from_the_leaving_atom": 61}, {"atoms": "Sn6–O12", "group": "OH", "length_ang": 2.026, "bond_order": 0.61, "charge": -0.96, "hydrogen_bonds_accepted": 0, "angle_from_the_leaving_atom": 84}], "other_changing_bonds": [{"atoms": "O5–H16", "length_ang": 1.211, "bond_order": 0.42}, {"atoms": "O11–H16", "length_ang": 1.222, "bond_order": 0.41}], "other_imaginary_modes_counted_as_real_per_cm": ["29i"]}, {"point": "the products' complex", "molecules": "ZnH₁₂O₆²⁺ + SnH₅O₅⁻", "free_energy_at_25_C_kJ_per_mol": {"ωB97M-V": -114.3, "PBE0-D3(BJ)": -99.1, "r²SCAN-D4": -114.3, "LC-ωPBE-D3(BJ)": -104.8, "ωB97M-V in C-PCM": -132.9}, "energy_without_thermal_terms_by_ωB97M-V_kJ_per_mol": -180.8, "centre": "Sn6", "centre's_charge": 1.98, "centre's_neighbours": [{"atoms": "Sn6–O5", "group": "OH₂(Zn), which leaves", "length_ang": 3.854, "bond_order": 0, "charge": -0.83, "hydrogen_bonds_accepted": 0}, {"atoms": "Sn6–O7", "group": "OH", "length_ang": 2.032, "bond_order": 0.57, "charge": -0.89, "hydrogen_bonds_accepted": 1}, {"atoms": "Sn6–O8", "group": "OH", "length_ang": 2.037, "bond_order": 0.56, "charge": -0.9, "hydrogen_bonds_accepted": 1}, {"atoms": "Sn6–O9", "group": "OH", "length_ang": 2.051, "bond_order": 0.58, "charge": -0.97, "hydrogen_bonds_accepted": 0}, {"atoms": "Sn6–O11", "group": "OH", "length_ang": 2.061, "bond_order": 0.53, "charge": -0.9, "hydrogen_bonds_accepted": 1}, {"atoms": "Sn6–O12", "group": "OH", "length_ang": 2.014, "bond_order": 0.64, "charge": -0.95, "hydrogen_bonds_accepted": 0}]}], "barrier": {"at_25_C_kJ_per_mol": {"ωB97M-V": 53.3, "PBE0-D3(BJ)": 44.1, "r²SCAN-D4": 42.5, "LC-ωPBE-D3(BJ)": 49.4, "ωB97M-V in C-PCM": 51.8}, "range_over_the_methods_kJ_per_mol": 10.8, "that_range_as_percent_of_ωB97M-V's_barrier": 20, "by_ωB97M-V_it_runs": "from the reactants' complex to saddle 1", "its_parts_by_ωB97M-V_kJ_per_mol": {"energy_in_a_vacuum": 71.7, "the_continuum": -15.6, "zero_point_energy": -7.3, "thermal_enthalpy": -4.3, "minus_T_times_entropy": 8.9}, "the_same_rise_by_the_structures'_B3LYP-D4_kJ_per_mol": 48.6}, "rates": [{"celsius": 25, "barrier_by_ωB97M-V_kJ_per_mol": 53.3, "log10_of_the_rate_per_second_with_1_mol_per_L_of_etchant": {"ωB97M-V": 3.5, "PBE0-D3(BJ)": 5.1, "r²SCAN-D4": 5.3, "LC-ωPBE-D3(BJ)": 4.1, "ωB97M-V in C-PCM": 3.7}}, {"celsius": 80, "barrier_by_ωB97M-V_kJ_per_mol": 54.9, "log10_of_the_rate_per_second_with_1_mol_per_L_of_etchant": {"ωB97M-V": 4.7, "PBE0-D3(BJ)": 6.1, "r²SCAN-D4": 6.3, "LC-ωPBE-D3(BJ)": 5.3, "ωB97M-V in C-PCM": 5.0}}, {"celsius": 160, "barrier_by_ωB97M-V_kJ_per_mol": 57.3, "log10_of_the_rate_per_second_with_1_mol_per_L_of_etchant": {"ωB97M-V": 6.0, "PBE0-D3(BJ)": 7.2, "r²SCAN-D4": 7.3, "LC-ωPBE-D3(BJ)": 6.5, "ωB97M-V in C-PCM": 6.2}}], "net_reaction": {"about": "That bond's reaction with the neutral reagent, between separate molecules in the continuum with no explicit water, each at 1 mol/L but for water, which is pure. Against eight measured equilibria, ωB97M-V's net reactions are 28 kJ/mol (109%) too favourable for the four in which HF replaces a borate's OH, and 6 (47%) off on average for the rest.", "smiles": "O + [OH][Zn](<-[OH2])(<-[OH2])[O][Sn]([OH])([OH])[OH] >> [OH][Sn]([OH])([OH])[OH] + [OH][Zn]([OH])(<-[OH2])<-[OH2]", "free_energy_at_25_C_kJ_per_mol": {"ωB97M-V": -2.0, "PBE0-D3(BJ)": 2.0, "r²SCAN-D4": 3.6, "LC-ωPBE-D3(BJ)": -1.9, "CCSD(T)": -0.9, "ωB97M-V in C-PCM": 9.4}, "energy_without_thermal_terms_by_ωB97M-V_kJ_per_mol": 42.7}, "starts_in_the_search": 11873, "series": ["Sn(OH)₃ bound to a metal through O, in which what changes is the group that leaves", "Sn(OH)₃–OZn(OH)(H₂O)₂ with each etchant"], "structures_ang": {"the separate cluster": ["O 1.098 -1.063 3.352", "Zn 0.649 -0.524 1.598", "O 0.234 1.559 1.479", "O -1.304 -1.234 1.210", "O 1.498 -0.805 -0.123", "Sn 0.524 -0.113 -1.642", "O 1.264 -0.214 -3.478", "O -1.283 -0.991 -1.502", "O 0.291 1.840 -1.240", "H 2.000 -0.791 3.575", "H 0.158 1.841 0.530", "H -0.598 1.819 1.905", "H -2.008 -0.744 1.663", "H -1.501 -1.165 0.239", "H 1.357 -1.136 -3.773", "H -1.971 -0.546 -2.026", "H -0.407 2.266 -1.766"], "the reactants' complex": ["O 1.762 2.302 -2.309", "Zn 0.475 0.969 -1.200", "O 0.301 -0.217 -3.015", "O 2.216 -0.069 -0.601", "O -0.754 -0.365 -0.240", "Sn -0.684 -1.008 1.750", "O 1.225 -1.590 1.248", "O -2.704 -0.719 1.774", "O -0.607 -1.891 3.593", "O 0.527 2.324 0.422", "O -1.222 -3.122 0.916", "O -0.083 0.827 2.465", "O -1.184 2.122 -1.985", "H 2.496 1.862 -2.768", "H 1.121 -0.279 -3.531", "H -0.572 -3.462 0.277", "H 1.931 -0.675 0.160", "H 2.894 0.518 -0.232", "H 1.750 -1.774 2.042", "H -3.073 -1.049 2.608", "H -0.822 -2.834 3.531", "H -1.775 2.462 -1.293", "H 1.399 2.723 0.564", "H -1.673 -0.236 -0.518", "H 0.053 -1.135 -2.821", "H 0.310 1.809 1.265", "H -0.766 1.232 3.022", "H -2.082 -3.154 0.462", "H -1.757 1.625 -2.590", "H 1.297 2.806 -2.997"], "saddle 1": ["O 3.036 0.563 0.496", "Zn 0.933 0.853 0.892", "O 1.218 2.864 0.146", "O 1.546 1.635 2.805", "O 0.401 0.201 -0.997", "Sn -1.324 -1.502 -1.399", "O -0.421 -2.691 -0.003", "O -2.364 -0.567 0.107", "O -2.903 -2.528 -2.134", "O 0.887 -1.114 1.666", "O -1.460 0.409 -2.412", "O -0.054 -2.135 -2.846", "O -1.058 1.232 1.439", "H 3.272 -0.362 0.320", "H 1.099 3.557 0.815", "H -0.454 0.612 -1.749", "H 0.911 1.470 3.520", "H 2.392 1.284 3.127", "H 0.463 -1.184 2.535", "H -2.682 -1.221 0.749", "H -3.709 -2.323 -1.634", "H -1.625 0.565 0.929", "H 0.186 -3.325 -0.417", "H 1.185 -0.020 -1.525", "H 0.619 3.101 -0.581", "H 0.395 -1.753 1.063", "H -0.294 -1.751 -3.704", "H -2.197 0.960 -2.100", "H -1.363 2.111 1.166", "H 3.364 1.062 -0.270"], "the products' complex": ["O -1.508 -2.305 -2.009", "Zn -0.322 -0.556 -1.563", "O -1.913 0.132 -0.395", "O 0.860 1.142 -1.289", "O 0.596 -1.651 -0.033", "Sn 0.470 1.074 2.690", "O -1.438 0.666 2.122", "O 1.800 -0.191 1.806", "O 0.335 -0.025 4.416", "O 1.139 -1.383 -2.934", "O 0.520 2.273 1.015", "O 1.085 2.660 3.769", "O -1.240 0.410 -3.269", "H 1.399 -0.784 -3.653", "H -2.331 0.927 -0.760", "H -1.723 0.337 0.573", "H 1.806 0.950 -1.382", "H 0.753 1.584 -0.381", "H -1.854 0.027 2.721", "H 2.163 -0.811 2.460", "H -0.019 -2.234 0.438", "H 1.970 -1.640 -2.501", "H -1.307 -2.719 -2.864", "H -2.465 -2.142 -2.021", "H 0.033 -0.927 4.226", "H 1.151 3.002 1.121", "H 1.057 -1.104 0.673", "H 1.168 2.419 4.705", "H -1.517 -0.196 -3.975", "H -0.668 1.065 -3.702"]}, "run_times": ["search by a learned potential (OrbMol-v2) plus a model of solvation (30 atoms): 1,143 s on 32 vCPUs (AMD EPYC).", "convergence of saddles, with the descents to their ends, by B3LYP-D4 in C-PCM water, in PySCF, 2 runs (30 atoms): 865 to 1,323 s each on 16 vCPUs (AMD EPYC, Intel Xeon).", "relaxation of the lowest candidates by B3LYP-D4 in C-PCM water, in PySCF, 4 runs (30 atoms): 190 to 956 s each on 16 vCPUs (AMD EPYC, Intel Xeon).", "search by a learned potential (OrbMol-v2) plus a model of solvation, 6 runs (11 to 30 atoms): 84 to 886 s each on 16 vCPUs (AMD EPYC, Intel Xeon).", "vibrations by B3LYP-D4 in C-PCM water, in PySCF, 3 runs (30 atoms): 782 to 1,005 s each on 32 vCPUs (AMD EPYC).", "def2-TZVPD single points in PySCF, in four functionals in SMD water, and in ωB97M-V also in C-PCM and a vacuum, 5 runs (30 atoms): 915 to 1,402 s each on 8 vCPUs (AMD EPYC, Intel Xeon).", "relaxation of the lowest candidates by B3LYP-D4 in C-PCM water, in PySCF (17 atoms): 304 s on 8 vCPUs (AMD EPYC).", "vibrations by B3LYP-D4 in C-PCM water, in PySCF (17 atoms): 449 s on 16 vCPUs (AMD EPYC).", "relaxation of the lowest candidates by B3LYP-D4 in C-PCM water, in PySCF, 4 runs (3 to 13 atoms): 17 to 191 s each on 4 vCPUs (AMD EPYC).", "vibrations by B3LYP-D4 in C-PCM water, in PySCF, 4 runs (3 to 13 atoms): 7 to 200 s each on 4 vCPUs (AMD EPYC, Intel Xeon).", "search by a learned potential (OrbMol-v2) plus a model of solvation, 2 runs (3 to 9 atoms): 10 to 143 s each on 4 vCPUs (AMD EPYC).", "def2-TZVPD single points in PySCF, in four functionals in SMD water, and in ωB97M-V also in C-PCM and a vacuum, 5 runs (3 to 17 atoms): 18 to 752 s each on 4 vCPUs (AMD EPYC)."]}